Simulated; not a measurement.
{"formula": "Mg2In5Bi4", "space_group": "P2/m", "property": "electric field gradients and quadrupole couplings", "method": {"name": "r²SCAN+rVV10", "program": "dft", "known_error": "In our tests on 74 crystals, 83 quadrupole couplings of various elements lay typically 10% from the measured ones, and within 25% four times in five, though small ones can be far off."}, "notes": ["The gradients are for atoms at rest. Vzz is the tensor's principal value of largest size. A coupling is the size of eQVzz/h, for the isotope's tabulated quadrupole moment Q (Stone, IAEA, INDC(NDS)-0833, 2021, and for Bi arXiv:2503.19488). A site's number counts its element's sites in the structure's order. The gradients are calculated with harder PAW data than usual, which can change the gradients at elements other than Bi by about a tenth.", "Spin–orbit coupling is left out, which can move the gradients at and beside In and Bi. In our tests it moved some heavy elements' by next to nothing, and Bi's in Bi₂Se₃ by over half."], "caution": "Some of these results are doubtful; see the notes after them.", "values": {"sites": {"Mg": {"Vzz_1e21_V_per_m2": -0.29, "asymmetry": 0.37, "isotope": "25Mg", "quadrupole_coupling_size_MHz": 1.38, "highest_NQR_line_MHz": 0.403}, "In1": {"Vzz_1e21_V_per_m2": -1.6, "asymmetry": 0.41, "isotope": "115In", "quadrupole_coupling_size_MHz": 29.9, "highest_NQR_line_MHz": 4.92}, "In2": {"Vzz_1e21_V_per_m2": -2.28, "asymmetry": 0.52, "isotope": "115In", "quadrupole_coupling_size_MHz": 42.6, "highest_NQR_line_MHz": 6.94}, "In3": {"Vzz_1e21_V_per_m2": -7.07, "asymmetry": 0.37, "isotope": "115In", "quadrupole_coupling_size_MHz": 132, "highest_NQR_line_MHz": 21.7}, "Bi1": {"Vzz_1e21_V_per_m2": 44.1, "asymmetry": 0.27, "Vzz_axis": "along b (towards a neighbouring Bi)", "isotope": "209Bi", "quadrupole_coupling_size_MHz": 450, "highest_NQR_line_MHz": 74.5}, "Bi2": {"Vzz_1e21_V_per_m2": -39.3, "asymmetry": 0.73, "Vzz_axis": "at 35° to its shortest bond (to Mg)", "isotope": "209Bi", "quadrupole_coupling_size_MHz": 401, "highest_NQR_line_MHz": 63.8}}}, "structure": {"cell": {"a": 8.318, "b": 3.372, "c": 11.035, "beta": 95.16}, "sites": [["Mg", "2m", 0.4289, 0, 0.3605], ["In", "1a", 0, 0, 0], ["In", "2m", 0.0393, 0, 0.306], ["In", "2m", 0.3159, 0, 0.8521], ["Bi", "2n", 0.2578, 0.5, 0.5564], ["Bi", "2n", 0.3279, 0.5, 0.1301]], "relaxed_in": "r²SCAN+rVV10", "starting_structure": "a calculated one from the Alexandria database"}, "ground_state": {"method": "r²SCAN+rVV10", "program": "dft", "energy_above_hull_meV_per_atom": 121, "magnetic_order": "none"}, "notes_on_the_results": {"notes": ["By Löwdin's projections, Bi1's p orbital along the axis of Vzz holds 1.04 electrons, and the two across it 1.29 each on average; Bi2's p orbital along the axis of Vzz holds 1.29 electrons, and the two across it 1.02 each on average. These counts move charge from anions to cations, so they compare only between sites with like neighbours, and to about 0.03 electron. In our tests such counts followed large changes of a gradient, but not always those of about 10%.", "At Mg, In1, In2 and In3, a coarser mesh of k-points may change the gradient by up to a quarter, or by 0.04 × 10²¹ V/m² where it is small."]}, "run_times": {"this_property": ["r²SCAN+rVV10 single point with electric field gradients, 2 runs (11 atoms, 800 eV cutoff): 43 s (300 k-points) and 81 s (600 k-points) on 16 vCPUs (AMD EPYC).", "r²SCAN+rVV10 single point (11 atoms, 300 k-points): 24 s on 16 vCPUs (AMD EPYC).", "Together these used 39 vCPU-minutes."]}}